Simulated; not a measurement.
{"formula": "Sb4Se3S3", "space_group": "Pmc2_1", "property": "Pockels effect", "method": {"name": "r²SCAN perturbation theory for χ⁽²⁾, the Raman tensors and the Born charges, and r²SCAN+rVV10 finite displacements for the vibrations at Γ, in a clamped cell at 0 K and at low optical frequency", "program": "The DFT code, with our own scripts for combining those by Veithen, Gonze and Ghosez's formula", "known_error": "In our tests on three crystals whose gaps in r²SCAN are under 1.5 eV, CdSe's r was 0.9 times the measured one, GaAs's 1.4 times, and CuCl's had the wrong sign."}, "notes": ["r is in Voigt's notation, with x, y and z along a, b and c. Symmetry gives the entries that aren't listed, and all change sign in the inverted crystal.", "Each largest value is over all polarisations of the light and directions of the field. The field's sense, which isn't given, is the one that makes r positive, and its parts' signs follow that.", "A field E changes the refractive index n by −n³rE/2.", "A direction in square brackets is a lattice vector's.", "The values leave out spin–orbit coupling.", "The remaining notes are on the crystal's structure and ground state.", "Without spin–orbit coupling, a narrow gap in r²SCAN+rVV10 of a compound of Sb, Te, Hg or Tl can be too wide as well as too narrow."], "structure": {"cell": {"a": 3.913, "b": 11.407, "c": 11.611}, "sites": [["Sb", "2a", 0, 0.0885, 0], ["Sb", "2a", 0, 0.2937, 0.3222], ["Sb", "2b", 0.5, 0.2098, 0.6225], ["Sb", "2b", 0.5, 0.4212, 0.9395], ["Se", "2a", 0, 0.049, 0.6869], ["Se", "2a", 0, 0.3815, 0.5285], ["Se", "2b", 0.5, 0.1233, 0.4152], ["S", "2a", 0, 0.3099, 0.8472], ["S", "2b", 0.5, 0.1968, 0.0932], ["S", "2b", 0.5, 0.4454, 0.2651]], "relaxed_in": "r²SCAN+rVV10", "starting_structure": "a calculated one from the Materials Project"}, "values": {"largest_r_pm_per_V": 3.04, "largest_n3r_pm_per_V": 124, "largest_n3r_over_the_permittivity_along_the_field_pm_per_V": 2.72, "of_the_largest_r": {"light_polarised": "along [011]", "field": "at θ = 82° from z and φ = 90° from x", "electrons_part_pm_per_V": 0.48, "ions_part_pm_per_V": 2.56, "clamped_permittivity_along_the_field": 104.0, "vibrations_that_give_most": [{"frequency_cm-1": 42, "part_pm_per_V": 1.63, "kinetic_energy": "57% on Sb and 38% on Se"}, {"frequency_cm-1": 68, "part_pm_per_V": 1.35, "kinetic_energy": "57% on Sb, 23% on Se and 20% on S"}, {"frequency_cm-1": 119, "part_pm_per_V": 0.74, "kinetic_energy": "40% on Se, 35% on Sb and 25% on S"}]}, "of_the_largest_n3r": {"light_polarised": "at θ = 56° from z and φ = 90° from x", "field": "at θ = 82° from z and φ = 90° from x", "refractive_index": 3.516, "r_pm_per_V": 2.84, "electrons_part_pm_per_V": 0.45, "ions_part_pm_per_V": 2.4, "vibrations_that_give_most": [{"frequency_cm-1": 42, "part_pm_per_V": 1.52, "kinetic_energy": "57% on Sb and 38% on Se"}, {"frequency_cm-1": 68, "part_pm_per_V": 1.26, "kinetic_energy": "57% on Sb, 23% on Se and 20% on S"}]}, "of_the_largest_n3r_over_the_permittivity": {"light_polarised": "at θ = 62° from z and φ = 90° from x", "field": "at θ = 13° from z and φ = 90° from x", "refractive_index": 3.611, "r_pm_per_V": 0.97, "electrons_part_pm_per_V": 0.4, "ions_part_pm_per_V": 0.57, "clamped_permittivity_along_the_field": 16.7, "vibrations_that_give_most": [{"frequency_cm-1": 195, "part_pm_per_V": 0.46, "kinetic_energy": "41% on Se, 36% on Sb and 23% on S"}]}, "r_pm_per_V": {"r42": 3.01, "r51": 2.57, "r23": 0.42, "r33": 0.39, "r13": -0.04}, "electrons_parts_pm_per_V": {"r42": 0.43, "r51": -0.05, "r23": 0.26, "r33": 0.58, "r13": -0.03}, "ions_parts_pm_per_V": {"r42": 2.59, "r51": 2.62, "r23": 0.17, "r33": -0.19, "r13": -0.02}, "refractive_indices_for_light_polarised": {"along a": 4.07, "along b": 3.865, "along c": 3.007}}, "ground_state": {"method": "r²SCAN+rVV10", "program": "dft", "energy_above_hull_meV_per_atom": 7, "magnetic_order": "none"}, "notes_on_the_results": {"notes": ["The electrons' response keeps r²SCAN's own gap, which is about 1.2 eV on its k-mesh, though a mesh can miss the band edges. The cell is clamped, as above its acoustic resonances, so the part that a piezoelectric strain adds is left out.", "An assumed error of 0.06 eV/Å² in the force constants could change the largest r by about 0.31 pm/V.", "An assumed error of 0.06 eV/Å² in the force constants could change the r in the largest n³r by about 0.29 pm/V.", "An assumed error of 0.06 eV/Å² in the force constants could change the r in the largest n³r over the permittivity by about 0.12 pm/V."]}, "run_times": {"this_property": ["r²SCAN DFPT Raman tensors and χ⁽²⁾ with their ground state (20 atoms, 24 k-points, 192-point k-mesh for the density and further k-points of its own for the field's response): 19 min on 16 vCPUs (AMD EPYC).", "r²SCAN+rVV10 finite-difference Γ-point phonons with their ground state, 2 runs (20 atoms): 5.9 min (40 k-points) and 22 min (162 k-points) on 16 vCPUs (AMD EPYC).", "r²SCAN DFPT permittivity and Born charges with their ground state (20 atoms, 40 k-points, 160-point k-mesh for the density and further k-points of its own for the field's response): 30 min on 4 vCPUs (Intel Xeon Platinum 8375C).", "Together these used 15 vCPU-hours."]}}